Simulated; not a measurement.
{"material": "amorphous As₁₀Te₉₀", "nominal_atomic_percent": {"As": 10.0, "Te": 90.0}, "how_its_cells_were_made": "A learned potential (a NEP) cooled 6 melts of about 100 atoms (starting temperature 1200 K) at 0.7 to 2.1 K/ps, under 0.3 GPa, and another, PET-MAD, annealed them. VASP, in r²SCAN+rVV10 without spin, then relaxed each glass's atoms and volume at 0 K. The melts were cooled under a load, which was chosen to bring six trial glasses near their measured densities. So fast a quench leaves more disorder than a real glass has, and the composition may really crystallise or unmix.", "remarks": ["Some of these results are doubtful; see the notes after them."], "cell": "Number 2 of 5. One cell's values scatter about the glass's.", "atoms_in_the_cell": {"As": 10, "Te": 90}, "structure": {"method": "A learned potential's quench, last relaxed in r²SCAN+rVV10 by our DFT code.", "cubic_cell_side_angstrom": 15.362, "positions_angstrom": {"As": [[12.89, 6.65, 1.58], [13.83, 7.7, 13.62], [4.77, 7.21, 3.95], [13.78, 8.74, 0.54], [8.03, 12.95, 2.13], [15.1, 9.73, 12.94], [10.41, 12.35, 1.8], [7.99, 10.36, 10.39], [12.79, 1.95, 13.84], [9.85, 9.46, 3.69]], "Te": [[8.75, 7.08, 3.94], [11.45, 13.81, 10.31], [11.74, 11.28, 12.1], [6.23, 7.47, 7.94], [5.86, 7.73, 12.05], [11.49, 7.5, 10.12], [12.49, 10.17, 9.59], [9.78, 12.37, 14.55], [3.95, 1.88, 5.38], [14.76, 6.43, 7.5], [2.1, 8.62, 13.44], [7.67, 3.26, 4.94], [7.81, 13.93, 4.59], [5.53, 2.13, 1.41], [3.24, 14.79, 14.1], [0.93, 8.19, 1.1], [7.04, 0.15, 12.52], [7.49, 10.53, 3.01], [3.1, 2.05, 2.73], [1.24, 5.26, 0.56], [14.5, 14.93, 15.05], [11.13, 3.84, 4.84], [10.47, 0.71, 13.58], [12.29, 4.46, 12.9], [13.93, 12.93, 2.87], [6.4, 10.19, 8.31], [10.08, 3.92, 1.14], [9.29, 12.21, 9.02], [7.27, 6.57, 14.14], [3.49, 12.69, 6.61], [0.77, 2.22, 0.16], [4.3, 12.23, 2.37], [10.39, 6.81, 0.89], [0.42, 0.54, 6.08], [15.36, 9.57, 10.22], [2.5, 5.94, 4.24], [0.86, 2.58, 12.73], [5.8, 14.03, 7.73], [0.88, 9.78, 4.11], [11.13, 2.13, 7.07], [5.6, 5.33, 10.55], [8.31, 0.06, 9.12], [13.95, 3.98, 4.39], [8.68, 6.87, 6.72], [11.39, 8.52, 13.12], [4.22, 14.77, 10.01], [1.69, 2.96, 9.49], [4.85, 6.0, 0.06], [13.58, 0.53, 11.09], [4.46, 8.3, 1.55], [3.13, 13.93, 4.22], [14.98, 13.92, 12.43], [3.88, 4.57, 6.25], [6.47, 12.06, 11.77], [12.55, 3.36, 9.06], [4.94, 2.56, 8.63], [14.94, 6.19, 10.33], [14.0, 12.13, 0.18], [12.01, 7.01, 7.34], [4.26, 9.63, 5.07], [1.76, 11.77, 1.16], [13.5, 9.99, 3.78], [1.7, 15.27, 9.1], [7.68, 2.66, 8.52], [9.37, 0.83, 0.77], [5.85, 14.6, 14.88], [1.48, 5.37, 13.08], [2.93, 8.62, 7.3], [8.58, 9.84, 14.48], [13.75, 14.73, 7.76], [12.72, 7.26, 4.18], [2.64, 12.06, 13.86], [2.98, 8.9, 10.71], [13.56, 12.48, 6.14], [2.3, 5.83, 9.9], [0.68, 12.47, 9.68], [11.54, 14.68, 2.13], [12.76, 3.19, 0.88], [10.52, 4.24, 10.84], [9.17, 1.02, 4.26], [0.81, 10.41, 6.9], [0.04, 3.46, 7.14], [9.89, 10.15, 6.25], [14.53, 1.36, 3.71], [6.6, 4.42, 2.57], [3.41, 11.93, 10.54], [7.43, 2.79, 13.18], [4.85, 3.63, 12.65], [5.94, 10.69, 14.17], [10.74, 12.68, 5.52]]}}, "density": {"method": "The volume that VASP's r²SCAN+rVV10 gave after the learned potential's quench.", "known_error": "It was about 4% under the measured density in 32 chalcogenide glasses and films.", "g_per_cm3": 5.6}, "thermal_conductivity": {"method": "Calculated by the harmonic theory of Allen and Feldman, in r²SCAN+rVV10 without spin, by our plane-wave PAW DFT code. That relaxed the cell's atoms again at its volume, to 0.003 eV/Å, and found its force constants by perturbation theory, at 300 eV and Γ. They were interpolated to 4×4×4 wavevectors. The long-ranged forces of the Born charges are left out in this cell, where the filled and empty levels at that k-point, which may be a defect's, lie within 0.5 eV, and the levels there are smeared by 0.05 eV. A mode's diffusivity sums its couplings to the others by the heat flux, and we gave that sum's delta function a Gaussian's standard deviation of 0.25 meV, which is four spacings of the lower half of the modes. The modes have Bose–Einstein statistics, and the structure is frozen at every temperature. Anharmonicity, the long free paths of sound waves, any electrons' heat and a film's interfaces are left out.", "known_error": "It usually reads low, and it failed its check on changes. For about 35 chalcogenide glasses and films at room temperature, it gave a median of about 0.75 of the measured value, and 0.6 to 1.15 for eight in ten. Most bulk selenides read about 0.7, as did Ge₂Sb₂Te₅, the best-measured film, while one laboratory's films and two Te-rich glasses mostly read high. It followed the changes among bulk Ge–Ga–Se glasses, but among like tellurides it did worse than assuming none. Other temperatures are unchecked, and many such glasses soften or crystallise below 600 K.", "cautions": ["Some of these results are doubtful; see the notes after them."], "at_300_k_w_per_m_k": 0.144, "along_x_y_and_z_at_300_k_w_per_m_k": [0.12, 0.166, 0.147], "by_temperature_w_per_m_k": {"100 K": 0.137, "150 K": 0.142, "200 K": 0.143, "250 K": 0.144, "300 K": 0.144, "400 K": 0.145, "500 K": 0.145, "600 K": 0.145}, "notes_on_the_results": {"cautions": ["In this cell, some interpolated modes away from Γ are imaginary, and are left out.", "In this cell, halving or doubling the Gaussian changes the value at 300 K by 12%.", "In this cell, halving or doubling the Gaussian changes the value at 100 K by 13%."]}}, "notes_on_the_results": {"remarks": ["1 of the 6 melts showed Bragg peaks at first, and ended amorphous only when cooled again, faster.", "1 of the 6 melts ended with crystallites or stacked layers, and is left out."]}, "run_times": ["r²SCAN+rVV10 relaxation, perturbation theory and Allen–Feldman sums in our DFT code (100 atoms): 3,380 s on 16 vCPUs (AMD EPYC)."]}